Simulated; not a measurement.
{"formula": "Li2TlNpO6", "space_group": "R3", "property": "refractive index and optical absorption", "method": {"name": "r²SCAN with spin–orbit coupling, by independent particles, with the shift that would give HSE06's gap without the coupling, and without excitons, local fields or phonons", "program": "dft", "known_error": "In our tests it missed 15 measured gaps of compounds of Tl, Pb or Bi by 0.4 eV on average, mostly too low, and eight refractive indices were 4% too high."}, "notes": ["Each transition is smeared by 0.1 eV, which limits how well an onset is placed.", "The remaining notes are on the crystal's structure and ground state.", "Where empty 5f levels set the gap, that in r²SCAN can be far narrower than a hybrid functional's, and we haven't tested it against measurement.", "With spin–orbit coupling a gap in r²SCAN is usually too narrow, so it needn't be nearer the real one than the gap without."], "caution": "Some of these results are doubtful; see the notes after them.", "values": {"refractive_index_at_long_wavelengths": 2.29, "electronic_permittivity": 5.25, "refractive_index_at_589_nm": 2.47, "refractive_index_at_589_nm_by_polarisation": {"across c": 2.48, "along c": 2.45}, "birefringence_at_long_wavelengths": 0.0, "birefringence_at_589_nm": 0.027, "abbe_number": null, "onset_of_direct_absorption_at_1_per_μm_eV": 2.4, "onset_above_band_gap_eV": 0.3, "onset_of_direct_absorption_at_10_per_μm_eV": 3.4, "direct_absorption_at_589_nm_per_μm": 0, "efficiency_of_an_ideal_solar_cell_0.5_μm_thick_by_direct_absorption_percent": 12.1}, "structure": {"cell": {"a": 5.347, "c": 14.647}, "sites": [["Li", "3a", 0, 0, 0], ["Li", "3a", 0, 0, 0.4819], ["Tl", "3a", 0, 0, 0.2098], ["Np", "3a", 0, 0, 0.7034], ["O", "9b", 0.0074, 0.7047, 0.6199], ["O", "9b", 0.005, 0.3563, 0.4426]], "relaxed_in": "r²SCAN", "starting_structure": "a calculated one from the Alexandria database"}, "ground_state": {"method": "r²SCAN", "program": "dft", "energy_above_hull_meV_per_atom": 90, "magnetic_order": "none"}, "notes_on_the_results": {"notes": ["Every transition is moved up by 1.45 eV, which without the coupling would make the least direct gap 2.61 eV, as in HSE06. The coupling narrows r²SCAN's least direct gap by 0.21 eV, to 0.96 eV, which the shift makes 2.40 eV. It narrows r²SCAN's band gap by 0.27 eV, and the same change turns the 2.37 eV in HSE06 into 2.10 eV.", "The polarisations' onsets lie close together: their spread, from where one reaches 1 per μm to where all do, is 0.01 eV.", "Up to 9 eV, the mean ε₂, smoothed by 0.1 eV, has peaks of 1.1 at 2.6 eV, 5.2 at 4.5 eV and 8.4 at 7.1 eV.", "The mean index rises by 0.1971 from 656 to 486 nm, for an Abbe number of 7.5, which doesn't count, since the crystal absorbs at or near those wavelengths.", "Sunlight (AM1.5G) offers 12.4 mA/cm² above the band gap of 2.10 eV, of which a film 500 nm thick on a mirror, with no reflection at its front, absorbs 7.3 by direct transitions. With only the radiative loss of a perfect absorber with that gap, a film's efficiency would be 12.1%. With so indirect a gap a real film also absorbs with a phonon's help, as silicon does, and could be far more efficient. That is as uncertain as the absorption near the edge.", "Without the coupling, by the same functional and shift, absorption would reach 1 per μm at 2.74 eV, which is 0.37 eV above its band gap of 2.37 eV; the spread between polarisations would be 0.29 eV; the index at 589 nm would be 2.42; a film's efficiency would be 7.0%.", "With an empty 5f shell, the real absorption can begin far under HSE06's gap. UO₃'s begins about 1 eV under it (Wei et al., Chem. Sci. 16, 6744, 2025), and uranyl salts absorb from 2.5 eV (Skrodzki et al., Sci. Rep. 8, 11629, 2018), though our HSE06 gives UO₂F₂ a gap of 5.0 eV. The shift exceeds the unshifted direct gap with the coupling, so the strength of the absorption near the edge is uncertain. r²SCAN misplaces the f levels of Np, so the transitions from or to them are unreliable.", "HSE06's own gap with the coupling is 2.24 eV, where this spectrum takes 2.10."]}, "run_times": {"this_property": ["r²SCAN single point (10 atoms, 98 k-points): 8 s on 4 vCPUs (Intel Xeon).", "HSE06 single point with band energies (10 atoms, 5×5×5 k-mesh, bands at 4 k-points): 90 s on 16 vCPUs (Intel Xeon).", "r²SCAN+SOC single point with band energies (10 atoms, 98 k-points, with a search for the band edges over many further k-points): 74 s on 16 vCPUs (Intel Xeon).", "r²SCAN+SOC single point with independent-particle optics (10 atoms, 7×7×7 k-mesh, 21×21×21 k-mesh for the optics, 80 empty bands): 29 min on 32 vCPUs (Intel Xeon).", "r²SCAN single point with independent-particle optics (10 atoms, 7×7×7 k-mesh, 21×21×21 k-mesh for the optics, 40 empty bands): 4.8 min on 16 vCPUs (Intel Xeon).", "r²SCAN single point with independent-particle optics (10 atoms, 162 k-points, 40 empty bands, k·p interpolation between the k-points): 17 min on 4 vCPUs (Intel Xeon).", "Together these used 18 vCPU-hours."]}}